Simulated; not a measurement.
{"property": "core-level binding energies and their shifts (XPS)", "surface": "hydroxylated wurtzite ZnO(0001), with 5.6 bridging OH per nm²", "species": "What this step leaves on the surface.", "step": "First ligand exchange, on hydroxylated wurtzite ZnO(0001), with 5.6 bridging OH per nm²: InMe₂(dmp) binds at O–H and loses Me as CH₄", "equation": "O–H* + InMe₂(dmp) → O–InMe(dmp)* + CH₄", "notation": "A star marks what is bound to the surface. Me is methyl and dmp is 3-dimethylaminopropyl.", "molecules": ["InMe₂(dmp), (3-dimethylaminopropyl)dimethylindium (DADI)", "CH₄, methane"], "structure_from": "r²SCAN+rVV10 in our DFT code relaxed it, after a search with a learned potential. Nothing here shows that the step occurs, and the product may have lower forms.", "series": ["Core levels after a step on several surfaces: InMe₂(dmp) binds at X–H and loses Me as CH₄, changing the surface", "Core levels after a step on hydroxylated wurtzite ZnO(0001), with 5.6 bridging OH per nm²: a precursor of In binds at O–H and loses Me as CH₄, changing the rest of the precursor"], "slab": "The slab was cut from the bulk crystal, with 4 bilayers, of which the lowest 2 are held. It has one OH for every two top Zn, at places that were sought with the learned potential PET-MAD and ranked in r²SCAN+rVV10. Its back has H on half of the O, which fills its bands. Here its cell has 54 O, 48 Zn, 26 H, In, 6 C and N in all, on 1.08 nm², which makes 0.92 of the added species per nm². The slab is undoped, so the field of the crystal's spontaneous polarisation isn't screened by carriers.", "definition": "A binding energy is the energy that takes one electron out of that atom's core shell, with the other electrons relaxed and the nuclei held, as in the main line of an X-ray photoelectron spectrum (XPS). It counts from the clean face's vacuum level, with the substrate's own lines held where they are on the clean face, as spectra are aligned in practice. A measured spectrum counts from the sample's Fermi level, and so lies several eV lower, so it's the distances between the lines here, the substrate's included, that compare with one. A shift is this line less the other, so that a positive one is a higher binding energy. Its initial-state part is the change in the depth of the shell's Kohn–Sham level without a hole, and its final-state part is the rest, which is negative where the hole is better screened. Satellites, multiplets and vibrations are left out.", "method": "Plane-wave PAW DFT in VASP 6.6.1, in r²SCAN, HSE06 and PBEsol, all on that one structure, with a cutoff of 450 eV, real-space projectors, Gaussian smearing of 0.05 eV, the Γ point, and the Coulomb kernel cut off across the vacuum. The PAW files are O, Zn, H, In_d, C and N_GW. Each energy is the difference of two self-consistent total energies, with and without the hole (ΔSCF). The hole is spherical and has no spin, and the rest of the core is frozen. The runs have no spin. The electron leaves the slab. Our own classical correction turns the thin slab, with a hole in every cell, into a thick solid with one hole. It treats the hole as a charge in a layered dielectric (after Komsa and Pasquarello, Phys. Rev. Lett. 110, 095505, 2013), whose permittivity is the slab's own answer to a field in r²SCAN. With a hole the bands' fillings are held, with few or no empty bands, so VASP's warnings of too few bands and of their order are expected. The energy is minimised until a step gains under 3 meV, or for at most 16 steps (twice, if those still gain over 30), in PBEsol from the ground state's orbitals, and then in each other functional from the last one's. That aims at the state which grows out of the ground state, though where the hole pulls an empty level down, electrons can drift into it. Charges are Bader's, from critic2, and count the hole's own. They're only a rough guide to a shift, since a hole makes its atom's basin swell, and the border between two atoms of one element moves easily. So a species' gain of Bader electrons overstates what the hole draws from the slab, most of all where its atom is bonded to the surface. A bond here is a distance within about 0.4 Å of the sum of two covalent radii.", "scale": "The calculation gives only differences, so each functional is made to match one measured line of each element, which no shift depends on: In 3d5/2 at 443.9 eV from the Fermi level in indium (as given by the X-Ray Data Booklet), with HSE06 made to match r²SCAN on InMe3 gas instead; N 1s at 405.52 eV in NH3 gas (as given by Jana and Herbert, 2023); C 1s at 290.84 eV in CH4 gas (as given by Wang and Chong, 2025); O 1s at 539.9 eV in H2O gas (as given by Ozaki et al., 2016); Zn 2p3/2 at 1021.8 eV from the Fermi level in zinc (as given by the X-Ray Data Booklet), with HSE06 made to match r²SCAN on ZnMe2 gas instead. ", "known_errors": "Our lab check was on OH, water and small molecules on oxides, half of them on TiO₂. r²SCAN missed 14 measured shifts between two lines of one element in one sample by 0.30 eV on average, or 11% of their mean size (HSE06 by 0.31 eV and PBEsol by 0.29 eV), and by 1.1 at most, and had the right sign in 14 of the 14 of 0.2 eV or more. It missed 4 distances between lines of unlike elements by 0.34 eV on average, or 0.16% (HSE06 by 0.26 eV and PBEsol by 0.53 eV), and by 0.5 at most. That met our own marks. It had no case like this one, with such a species on this sort of substrate, so these values' errors may be larger. The scale of In and Zn is set in a metallic crystal, and carries over to other materials less well. On such scales r²SCAN's binding energies of gases were off from measurements by -0.1 to +0.1 eV for Sn, -1.2 to -0.3 eV for Ti, -1.1 to -0.3 eV for Cr, +0.3 to +0.4 eV for Fe and +0.2 to +0.9 eV for Co (at most 0.3%), and no other element was tested. A distance between such a line and another element's has that error too, and shifts between like compounds should be surer. On the molecules by which we chose the PAW files, r²SCAN's shifts differed on average from those of all-electron PySCF, whose whole core relaxes, by 0.04 eV for In (2%; 3 molecules; 0.08 eV in the final-state part alone), 0.04 eV for N (1%; 8 molecules; 0.02 eV in the final-state part alone), 0.05 eV for C (1%; 10 molecules; 0.03 eV in the final-state part alone), 0.03 eV for O (2%; 8 molecules; 0.05 eV in the final-state part alone) and 0.14 eV for Zn (6%; 3 molecules; 0.29 eV in the final-state part alone). In tests on a few insulators and semiconductors, a line moved by 0.03 eV on average and 0.16 at most with the holes twice as far apart, at the same coverage (21 holes, in PBEsol); by 0.03 eV on average and 0.10 at most with a thicker slab (9 holes, in PBEsol); by 0.01 eV on average and 0.08 at most with a finer k-mesh (15 holes, in PBEsol); by 0.03 eV on average and 0.13 at most with a cutoff of 600 eV and exact projectors (9 holes, in r²SCAN). Between our thin slabs of one compound, the distance of the substrate's own lines from each other varies by up to about 0.4 eV (0.7 in SrTiO₃). No shift of a surface species from a free molecule was checked against measurements, and such a one also has the error of the face's vacuum level. The lines are for this coverage, and include the field of the species in the other cells. In three PBEsol tests outside metals, a quarter of the coverage moved a line by 0.14 to 0.37 eV, or 14 to 27% of the species' change to the vacuum level. A line also depends on its structure: bonds 0.02 Å shorter moved one molecule's Hf 4f by 0.22 eV.", "substrate": {"about": "Its own lines are of a hole on one atom near the clean slab's middle, which is only 5 Å under its outermost atoms, moved by their initial-state shifts to the mean of that element's atoms there.", "doubt": "This polar slab has a field of its own, which tilted the inner levels by about 0.14 eV a bilayer in a PBEsol test of one ending. That lowers the top's lines against the substrate's own by roughly 0.2 eV, which isn't taken out, and can be most of a shift.", "binding_energy_eV": {"Zn 2p3/2": {"r²SCAN": 1024.07, "HSE06": 1024.06, "PBEsol": 1024.09}, "O 1s": {"r²SCAN": 533.28, "HSE06": 533.11, "PBEsol": 533.52}}, "standard_deviation_of_those_atoms'_levels_in_r²SCAN_eV": {"Zn": 0.13, "O": 0.07}, "electronic_permittivity_in_the_slab's_middle_in_r²SCAN": 4.6, "change_of_the_vacuum_level_from_the_clean_face's_in_r²SCAN_eV": 0.69}, "lines": [{"line": "In 3d5/2", "atom": "In1", "which_is": "In in C6H15InN, bonded to 2 C, and to 2 O of the surface", "atoms_like_it_with_itself": 1, "bond_lengths_ang": {"C": [2.17, 2.19], "surface O": [2.11, 2.17]}, "height_over_the_clean_face's_outermost_heavy_atom_ang": 1.6, "binding_energy_eV": {"r²SCAN": 447.37, "HSE06": 447.38, "PBEsol": 447.35}, "shifts": [{"from": "free InMe2(dmp)'s In bonded to 3 C and N", "eV": {"r²SCAN": -1.79, "HSE06": -1.78, "PBEsol": -1.81}, "initial-state_part_in_r²SCAN_eV": -0.83, "final-state_part_in_r²SCAN_eV": -0.96}], "in_r²SCAN": {"bader_charge_without_and_with_the_hole_e": [1.42, 1.8], "species'_gain_of_bader_electrons_with_the_hole": 0.25, "correction_for_the_hole's_images_already_included_eV": 3.31}}, {"line": "N 1s", "atom": "N2", "which_is": "N in C6H15InN, bonded to 3 C", "atoms_like_it_with_itself": 1, "bond_lengths_ang": {"C": [1.45, 1.46, 1.46]}, "hydrogen_bonds": ["accepted from O, 1.84 Å from the H"], "height_over_the_clean_face's_outermost_heavy_atom_ang": 2.4, "binding_energy_eV": {"r²SCAN": 403.11, "HSE06": 403.18, "PBEsol": 403.26}, "shifts": [{"from": "free InMe2(dmp)'s N bonded to 3 C and In", "eV": {"r²SCAN": -2.36, "HSE06": -2.36, "PBEsol": -2.37}, "initial-state_part_in_r²SCAN_eV": -1.57, "final-state_part_in_r²SCAN_eV": -0.79}], "in_r²SCAN": {"bader_charge_without_and_with_the_hole_e": [-1.14, -1.15], "species'_gain_of_bader_electrons_with_the_hole": 0.13, "correction_for_the_hole's_images_already_included_eV": 3.49}}, {"line": "C 1s", "atom": "C3", "which_is": "C in C6H15InN, bonded to 3 H and N", "atoms_like_it_with_itself": 2, "bond_lengths_ang": {"H": [1.09, 1.09, 1.1], "N": [1.46]}, "height_over_the_clean_face's_outermost_heavy_atom_ang": 2.0, "binding_energy_eV": {"r²SCAN": 289.38, "HSE06": 289.44, "PBEsol": 289.31}, "shifts": [{"from": "free InMe2(dmp)'s C bonded to 3 H and N", "eV": {"r²SCAN": -2.28, "HSE06": -2.23, "PBEsol": -2.32}, "initial-state_part_in_r²SCAN_eV": -1.13, "final-state_part_in_r²SCAN_eV": -1.15}], "in_r²SCAN": {"bader_charge_without_and_with_the_hole_e": [0.33, -0.77], "species'_gain_of_bader_electrons_with_the_hole": 0.11, "correction_for_the_hole's_images_already_included_eV": 3.41}}, {"line": "C 1s", "atom": "C4", "which_is": "C in C6H15InN, bonded to 2 H, C and In", "atoms_like_it_with_itself": 1, "bond_lengths_ang": {"H": [1.09, 1.1], "C": [1.53], "In": [2.19]}, "height_over_the_clean_face's_outermost_heavy_atom_ang": 2.0, "binding_energy_eV": {"r²SCAN": 287.19, "HSE06": 287.25, "PBEsol": 287.3}, "shifts": [{"from": "free InMe2(dmp)'s C bonded to 2 H, C and In", "eV": {"r²SCAN": -1.6, "HSE06": -1.58, "PBEsol": -1.65}, "initial-state_part_in_r²SCAN_eV": -0.44, "final-state_part_in_r²SCAN_eV": -1.16}], "in_r²SCAN": {"bader_charge_without_and_with_the_hole_e": [-0.36, -1.13], "species'_gain_of_bader_electrons_with_the_hole": 0.17, "correction_for_the_hole's_images_already_included_eV": 3.37}}, {"line": "C 1s", "atom": "C5", "which_is": "C in C6H15InN, bonded to 3 H and In", "atoms_like_it_with_itself": 1, "bond_lengths_ang": {"H": [1.09, 1.09, 1.09], "In": [2.17]}, "height_over_the_clean_face's_outermost_heavy_atom_ang": 2.7, "binding_energy_eV": {"r²SCAN": 287.2, "HSE06": 287.27, "PBEsol": 287.27}, "shifts": [{"from": "free InMe2(dmp)'s C bonded to 3 H and In", "eV": {"r²SCAN": -1.55, "HSE06": -1.5, "PBEsol": -1.59}, "initial-state_part_in_r²SCAN_eV": -0.51, "final-state_part_in_r²SCAN_eV": -1.04}], "in_r²SCAN": {"bader_charge_without_and_with_the_hole_e": [-0.35, -1.17], "species'_gain_of_bader_electrons_with_the_hole": 0.17, "correction_for_the_hole's_images_already_included_eV": 3.46}}, {"line": "C 1s", "atom": "C6", "which_is": "C in C6H15InN, bonded to 2 H, N and C", "atoms_like_it_with_itself": 1, "bond_lengths_ang": {"H": [1.1, 1.11], "N": [1.46], "C": [1.52]}, "height_over_the_clean_face's_outermost_heavy_atom_ang": 2.7, "binding_energy_eV": {"r²SCAN": 289.37, "HSE06": 289.43, "PBEsol": 289.36}, "shifts": [{"from": "free InMe2(dmp)'s C bonded to 2 H, N and C", "eV": {"r²SCAN": -2.02, "HSE06": -2.01, "PBEsol": -2.07}, "initial-state_part_in_r²SCAN_eV": -1.03, "final-state_part_in_r²SCAN_eV": -0.99}], "in_r²SCAN": {"bader_charge_without_and_with_the_hole_e": [0.39, -0.74], "species'_gain_of_bader_electrons_with_the_hole": 0.13, "correction_for_the_hole's_images_already_included_eV": 3.51}}, {"line": "C 1s", "atom": "C7", "which_is": "C in C6H15InN, bonded to 2 H and 2 C", "atoms_like_it_with_itself": 1, "bond_lengths_ang": {"H": [1.1, 1.1], "C": [1.52, 1.53]}, "height_over_the_clean_face's_outermost_heavy_atom_ang": 1.7, "binding_energy_eV": {"r²SCAN": 288.33, "HSE06": 288.4, "PBEsol": 288.33}, "shifts": [{"from": "free InMe2(dmp)'s C bonded to 2 H and 2 C", "eV": {"r²SCAN": -2.02, "HSE06": -1.99, "PBEsol": -2.1}, "initial-state_part_in_r²SCAN_eV": -0.75, "final-state_part_in_r²SCAN_eV": -1.27}], "in_r²SCAN": {"bader_charge_without_and_with_the_hole_e": [0.03, -1.09], "species'_gain_of_bader_electrons_with_the_hole": 0.13, "correction_for_the_hole's_images_already_included_eV": 3.35}}, {"line": "O 1s", "atom": "O8", "which_is": "surface O bonded to H and Zn, and to In of the species", "atoms_like_it_with_itself": 1, "bond_lengths_ang": {"H": [0.97], "Zn": [1.97], "species In": [2.17]}, "hydrogen_bonds": ["donated to O, 2.05 Å from the H"], "height_over_the_clean_face's_outermost_heavy_atom_ang": 0.6, "binding_energy_eV": {"r²SCAN": 534.15, "HSE06": 534.09, "PBEsol": 534.18}, "shifts": [{"from": "the substrate's own line", "eV": {"r²SCAN": 0.87, "HSE06": 0.97, "PBEsol": 0.65}, "initial-state_part_in_r²SCAN_eV": -0.09, "final-state_part_in_r²SCAN_eV": 0.96}], "in_r²SCAN": {"bader_charge_without_and_with_the_hole_e": [-1.34, -0.84], "correction_for_the_hole's_images_already_included_eV": 3.17}}, {"line": "Zn 2p3/2", "atom": "Zn9", "which_is": "surface Zn bonded to 4 O", "atoms_like_it_with_itself": 3, "bond_lengths_ang": {"O": [1.95, 2.0, 2.02, 2.07]}, "height_over_the_clean_face's_outermost_heavy_atom_ang": -1.2, "binding_energy_eV": {"r²SCAN": 1024.66, "HSE06": 1024.75, "PBEsol": 1024.59}, "shifts": [{"from": "the substrate's own line", "eV": {"r²SCAN": 0.59, "HSE06": 0.69, "PBEsol": 0.5}, "initial-state_part_in_r²SCAN_eV": 0.41, "final-state_part_in_r²SCAN_eV": 0.18}], "in_r²SCAN": {"bader_charge_without_and_with_the_hole_e": [1.29, 1.85], "range_of_the_like_atoms'_initial-state_shifts_from_this_one_eV": [-0.19, 0.09], "correction_for_the_hole's_images_already_included_eV": 2.98}}, {"line": "O 1s", "atom": "O10", "which_is": "surface O bonded to 3 Zn, and to In of the species", "atoms_like_it_with_itself": 1, "bond_lengths_ang": {"Zn": [2.03, 2.04, 2.2], "species In": [2.11]}, "height_over_the_clean_face's_outermost_heavy_atom_ang": 0.0, "binding_energy_eV": {"r²SCAN": 532.39, "HSE06": 532.27, "PBEsol": 532.65}, "shifts": [{"from": "the substrate's own line", "eV": {"r²SCAN": -0.89, "HSE06": -0.85, "PBEsol": -0.88}, "initial-state_part_in_r²SCAN_eV": -0.71, "final-state_part_in_r²SCAN_eV": -0.18}], "in_r²SCAN": {"bader_charge_without_and_with_the_hole_e": [-1.26, -0.81], "correction_for_the_hole's_images_already_included_eV": 3.11}}, {"line": "O 1s", "atom": "O11", "which_is": "surface O bonded to H and 2 Zn", "atoms_like_it_with_itself": 1, "bond_lengths_ang": {"H": [0.96], "Zn": [2.07, 2.08]}, "hydrogen_bonds": ["accepted from O, 2.05 Å from the H"], "height_over_the_clean_face's_outermost_heavy_atom_ang": 0.2, "binding_energy_eV": {"r²SCAN": 534.45, "HSE06": 534.39, "PBEsol": 534.52}, "shifts": [{"from": "the substrate's own line", "eV": {"r²SCAN": 1.17, "HSE06": 1.28, "PBEsol": 0.99}, "initial-state_part_in_r²SCAN_eV": 0.22, "final-state_part_in_r²SCAN_eV": 0.95}], "in_r²SCAN": {"bader_charge_without_and_with_the_hole_e": [-1.29, -0.81], "correction_for_the_hole's_images_already_included_eV": 3.09}}], "agreement_of_the_functionals": {"shifts_whose_sign_they_agree_on": 11, "shifts_whose_sign_they_disagree_on": 0, "their_mean_span": "0.12 eV, or 8% of the shifts' mean size"}, "clean_face's_top_atoms'_binding_energies_in_r²SCAN_eV": ["O bonded to H and 3 Zn, 0.0 Å deep: 534.63", "Zn bonded to 5 O, 1.1 Å deep: 1024.53", "Zn bonded to 4 O, 1.4 Å deep: 1024.38", "O bonded to 4 Zn, 1.7 Å deep: 533.29", "O bonded to 4 Zn, 2.1 Å deep: 533.06"], "structure": {"about": "In Å, with z along the outward normal. The atoms with lines are numbered, and the rest of the species and the slab's nearest atoms follow.", "cell_ang": [[11.174, 0.0, 0.0], [-5.587, 9.677, 0.0], [0.0, 0.0, 26.0]], "atoms": ["In1 0.00 0.00 0.00", "N2 -0.85 -4.63 0.73", "C3 -2.01 -5.41 0.33", "C4 -1.94 -0.97 0.36", "C5 1.77 0.71 1.03", "C6 -1.19 -3.26 1.12", "C7 -1.93 -2.46 0.05", "O8 -0.65 1.78 -1.07", "Zn9 1.59 3.63 -2.88", "O10 0.66 -1.12 -1.67", "O11 0.37 4.49 -1.44", "H 2.55 0.85 0.28", "H 2.13 0.01 1.78", "H 1.58 1.67 1.51", "C -0.13 -5.30 1.80", "H -2.30 -0.78 1.37", "H -2.62 -0.44 -0.32", "H -2.96 -2.84 -0.05", "H -1.43 -2.66 -0.91", "H -0.25 -2.75 1.35", "H -1.80 -3.26 2.05", "H -1.70 -6.42 0.06", "H -2.48 -4.96 -0.55", "H -2.77 -5.48 1.13", "H 0.19 -6.29 1.46", "H -0.74 -5.42 2.71", "H 0.76 -4.72 2.06", "H 0.67 5.10 -0.77", "H -0.26 2.64 -0.83", "H 0.25 -4.53 -0.74", "O -0.16 3.46 -3.72", "Zn -1.12 1.92 -2.97", "O 2.69 5.25 -3.34", "O 2.60 1.92 -3.25", "Zn 1.63 0.17 -2.90", "Zn -0.89 -1.21 -3.00", "Zn -0.98 5.05 -2.93", "Zn 1.54 -2.87 -2.67", "H 0.63 8.31 -0.70", "H 0.45 11.52 -0.65", "O -0.13 0.44 -3.75", "O 2.76 -1.39 -3.43", "O 0.60 -4.50 -1.66", "O -0.17 -2.86 -3.72", "O 0.67 8.30 -1.66", "Zn -0.95 -4.48 -3.01", "Zn 1.54 10.06 -2.77", "Zn 1.71 6.94 -2.93", "O 0.53 11.57 -1.60", "O -0.09 6.65 -3.65", "Zn 2.68 5.19 -5.39"]}, "run_times": ["the ground state of a slab in VASP, in PBEsol and then r²SCAN and then HSE06, with its answer to a field (136 atoms): 2,017 s on 16 vCPUs (AMD EPYC).", "a core hole of a slab in VASP, in PBEsol and then r²SCAN and then HSE06, 11 runs (136 atoms): 1,469 to 2,733 s each on 16 vCPUs (AMD EPYC, Intel Xeon)."]}